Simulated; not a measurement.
{"material": "amorphous SiO₂/largely crystalline HfO₂ with an oxide layer of 50% Ba and 50% In", "family": "dipole layers between amorphous silica and largely crystalline hafnia", "design": {"dopant": "In", "codopant": "Ba", "share": 50}, "added_cations_1e14_per_cm2": {"Ba": 3.63, "In": 3.63}, "method": "Learned potentials made this structure. NEP89 quenched the two films, and PET-MAD relaxed them, and then, with every mass set to 25 u, melted the middle of the stack at 5000 K, held it at 3200 K for 4.5 ps, cooled it to 1400 K in 9 ps and then to 100 K, and relaxed it. r²SCAN at 500 eV (PAW, Γ point, dipole correction) then relaxed it for up to 12 steps, towards 0.12 eV/Å. Atoms tagged 0 stayed where the potentials put them, and those tagged 2 moved as one body. The undoped stacks' and crystalline oxides' values were calculated beforehand in the DFT code, with the same PAW files. A threshold shift is the vacuum step of a blank, which is the same stack with a layer of HfO₂, less this stack's.", "check_against_measurements": "This method missed its check: for six elements, differences between mean shifts were 0.32 V off, where 0.25 was allowed and predicting no change gives 0.44. That supports a large change's direction, and not its size. The other quantities are unchecked. No measured shift was compared for Ba. No measured shift was compared for In.", "limits": "There is no silicon channel, gate metal or fixed charge, and the layer was put at the interface by hand. The potentials have no explicit long-range electrostatics. PET-MAD's energies favour large dipoles more than r²SCAN's do, so it probably exaggerates differences between layers. The slab's free faces can set its gap. The melt's height is fixed by an assumed volume for each oxide, which the added thickness mostly repeats.", "note": "This is one small glass. Its step scatters from glass to glass by 0.6 to 1.2 V, depending on the layer, so only the mean of many is a prediction. A state's shares are as the DFT code divides it among the atoms, and another division would give other shares.", "zero_of_the_shifts": "The blank only adds HfO₂ to HfO₂, which should shift nothing, yet its vacuum step lies 0.26 ± 0.05 V from that of the stack with no layer, for an unknown cause. So the zero of these shifts is unsure by about that much, and those from the blank were mostly more negative than the measured ones.", "threshold_shift_of_all_cells_V": {"mean": -0.942, "standard_error": 0.076, "cells": 127, "mean_from_the_stack_with_no_layer": -0.672}, "r2SCAN": {"vacuum_step_hafnia_less_silica_eV": -0.16, "slab_gap_eV": 3.697, "highest_filled_state_shares": {"O": 0.94, "Si": 0.0, "Hf": 0.04, "In": 0.01, "Ba": 0.0}, "lowest_empty_state_shares": {"O": 0.6, "Si": 0.02, "Hf": 0.15, "In": 0.2, "Ba": 0.03}, "threshold_shift_V": -1.255, "largest_force_left_eV_per_angstrom": 0.178, "dopants": {"Ba": {"effective_coordination_number": 6.04, "oxygen_bond_angstrom": 2.747, "share_of_its_oxygens_on_Si": 0.28, "share_of_its_oxygens_on_Hf": 0.8}, "In": {"effective_coordination_number": 4.41, "oxygen_bond_angstrom": 2.095, "share_of_its_oxygens_on_Si": 0.12, "share_of_its_oxygens_on_Hf": 0.88}}, "Si_O_Si_bridges": 45, "oxygens_on_one_Si": 6, "O_O_bonds": 0}, "structure_from_the_learned_potentials": {"cell_angstrom": [10.5, 10.5, 29.0], "elements": "O O O O O Si Si O Si Si Si O Si Si O O O Si O Si Si O O Si Si Si O O O O O Si O O O O O O O O Si O O O Si O O O O O O O O Si O O O Si Si O Si Si Si O Si O Si O O O O O Hf O O O Hf O Hf O O O O O O O Hf O O O Hf Hf O O O O Hf O O O O O O Hf Hf O Hf O Hf O O Hf O O Hf Hf O O Hf O Hf O Hf O Hf O Hf O O Hf O Hf O O Hf O O O O O O O Hf Hf In Ba In Ba Ba O O O O O In In O O O O Ba O", "tags": "101011000000111100101101001100010011001110100001010111001011010010110110211222221212112212212221212111111112222111222112211211122212121221211211111111111111111111", "positions_angstrom": [[9.888, 7.475, 10.242], [6.463, 9.793, 5.069], [8.415, 6.27, 11.987], [7.145, 3.904, 5.45], [6.818, 4.303, 12.189], [9.43, 0.782, 8.865], [5.062, 9.721, 5.907], [4.737, 3.018, 5.993], [2.286, 0.317, 5.986], [1.471, 7.931, 7.255], [6.609, 5.971, 8.342], [3.157, 4.156, 7.723], [1.949, 5.176, 11.816], [9.636, 6.047, 10.956], [1.36, 8.178, 8.816], [7.168, 4.022, 14.962], [5.326, 6.929, 7.967], [5.747, 4.28, 6.184], [2.785, 8.824, 13.548], [3.699, 2.698, 7.182], [0.46, 8.669, 10.038], [4.719, 2.292, 11.106], [3.79, 0.089, 5.35], [7.323, 3.411, 13.445], [8.681, 3.822, 6.018], [6.807, 9.943, 8.336], [10.131, 10.082, 9.757], [4.092, 8.388, 11.233], [4.597, 8.189, 5.797], [6.177, 4.528, 7.735], [0.676, 4.201, 8.362], [3.855, 1.745, 9.837], [8.748, 3.639, 7.637], [8.982, 10.395, 5.13], [2.195, 3.906, 12.788], [6.706, 5.909, 9.972], [1.889, 9.407, 6.698], [8.011, 6.479, 7.621], [9.746, 2.22, 9.582], [7.798, 0.611, 8.936], [2.153, 4.0, 9.021], [4.516, 2.015, 8.401], [0.943, 7.492, 15.631], [9.978, 0.842, 7.346], [9.97, 1.032, 5.73], [5.452, 10.163, 7.446], [8.366, 7.775, 5.307], [2.405, 2.51, 9.725], [2.732, 6.909, 7.003], [1.539, 8.857, 11.206], [0.962, 0.732, 5.122], [3.827, 0.136, 10.031], [2.649, 6.532, 12.335], [2.717, 8.146, 12.086], [9.45, 2.54, 5.37], [2.49, 1.681, 6.86], [5.889, 6.786, 12.467], [7.912, 9.303, 5.648], [4.936, 9.623, 10.684], [6.178, 9.26, 9.688], [9.066, 6.73, 6.362], [6.827, 5.858, 11.638], [4.341, 6.862, 6.658], [4.889, 5.607, 5.753], [5.145, 1.445, 12.442], [9.337, 5.275, 5.68], [9.717, 3.721, 8.907], [5.626, 10.434, 11.958], [0.046, 7.358, 6.692], [2.41, 5.012, 10.248], [9.228, 4.853, 9.93], [7.828, 9.237, 7.282], [9.53, 9.411, 22.391], [3.966, 6.028, 20.215], [5.115, 6.048, 16.418], [0.143, 0.662, 22.112], [6.862, 7.661, 23.482], [5.71, 2.411, 23.921], [4.271, 2.41, 22.402], [2.902, 9.403, 23.864], [9.463, 9.372, 20.348], [0.458, 5.912, 23.927], [7.059, 1.999, 19.09], [5.711, 5.915, 23.921], [6.88, 6.828, 18.53], [9.36, 2.536, 20.246], [6.862, 4.162, 23.487], [2.901, 5.906, 23.875], [4.154, 9.414, 20.314], [0.144, 4.16, 22.115], [9.527, 2.412, 22.394], [2.928, 7.763, 19.784], [2.865, 0.66, 21.916], [5.391, 4.16, 22.106], [2.902, 2.402, 23.88], [8.176, 4.29, 17.475], [9.529, 5.912, 22.39], [8.845, 2.888, 13.523], [0.458, 2.409, 23.931], [4.4, 0.755, 18.282], [4.005, 2.332, 20.315], [1.672, 1.702, 18.788], [9.124, 5.83, 20.093], [5.14, 2.651, 18.782], [8.356, 7.784, 19.575], [9.229, 8.296, 17.773], [2.075, 2.054, 13.657], [5.392, 7.658, 22.096], [4.273, 5.908, 22.401], [2.868, 7.648, 21.916], [8.149, 2.415, 23.859], [2.937, 0.527, 19.748], [7.156, 9.527, 19.442], [4.008, 4.095, 17.988], [1.61, 7.657, 23.501], [1.609, 4.156, 23.507], [8.118, 4.161, 21.902], [1.877, 2.292, 15.533], [5.037, 5.882, 18.459], [8.118, 0.666, 21.902], [6.859, 0.662, 23.485], [0.156, 3.443, 17.19], [0.646, 1.494, 17.091], [8.149, 9.412, 23.852], [9.132, 3.456, 15.76], [9.282, 9.492, 14.773], [8.444, 0.64, 19.78], [2.866, 4.149, 21.923], [0.459, 9.409, 23.928], [4.275, 9.408, 22.393], [9.298, 1.454, 15.883], [1.611, 0.658, 23.503], [1.646, 6.682, 18.629], [0.146, 7.662, 22.107], [8.134, 4.062, 19.548], [5.711, 9.411, 23.915], [8.15, 5.915, 23.854], [7.773, 7.138, 15.111], [8.12, 7.659, 21.9], [1.814, 9.403, 19.173], [6.174, 4.386, 19.429], [5.389, 0.662, 22.1], [0.899, 9.194, 14.406], [8.656, 9.962, 16.545], [7.142, 5.756, 16.393], [5.414, 8.075, 14.476], [0.824, 8.32, 17.576], [2.053, 5.105, 15.989], [8.851, 0.421, 12.711], [6.7, 9.768, 16.53], [0.971, 10.08, 16.343], [0.012, 8.052, 13.054], [9.551, 0.521, 18.15], [3.884, 1.331, 13.417], [9.553, 6.758, 14.236], [5.517, 9.465, 18.24], [0.86, 0.562, 13.374], [10.149, 4.942, 14.96], [4.231, 7.836, 18.224], [6.436, 2.016, 13.22], [1.603, 4.176, 19.627], [0.357, 5.457, 11.811]]}, "structure_after_r2SCAN": {"cell_angstrom": [10.5, 10.5, 29.0], "elements": "O O O O O Si Si O Si Si Si O Si Si O O O Si O Si Si O O Si Si Si O O O O O Si O O O O O O O O Si O O O Si O O O O O O O O Si O O O Si Si O Si Si Si O Si O Si O O O O O Hf O O O Hf O Hf O O O O O O O Hf O O O Hf Hf O O O O Hf O O O O O O Hf Hf O Hf O Hf O O Hf O O Hf Hf O O Hf O Hf O Hf O Hf O Hf O O Hf O Hf O O Hf O O O O O O O Hf Hf In Ba In Ba Ba O O O O O In In O O O O Ba O", "tags": "101011000000111100101101001100010011001110100001010111001011010010110110211222221212112212212221212111111112222111222112211211122212121221211211111111111111111111", "positions_angstrom": [[9.81, 7.443, 10.139], [6.463, 9.793, 5.069], [8.404, 6.233, 11.972], [7.145, 3.904, 5.45], [6.205, 4.978, 12.336], [9.396, 0.785, 8.845], [5.062, 9.721, 5.907], [4.737, 3.018, 5.993], [2.286, 0.317, 5.986], [1.471, 7.931, 7.255], [6.609, 5.971, 8.342], [3.157, 4.156, 7.723], [1.978, 5.33, 11.75], [9.598, 6.041, 10.915], [1.314, 8.175, 8.807], [6.762, 4.446, 14.955], [5.326, 6.929, 7.967], [5.747, 4.28, 6.184], [2.48, 9.017, 13.558], [3.699, 2.698, 7.182], [0.365, 8.665, 10.006], [4.593, 2.45, 11.072], [3.79, 0.089, 5.35], [6.888, 3.958, 13.403], [8.681, 3.822, 6.018], [6.807, 9.943, 8.336], [10.048, 10.062, 9.693], [4.045, 8.637, 11.454], [4.597, 8.189, 5.797], [6.177, 4.528, 7.735], [0.676, 4.201, 8.362], [3.812, 1.776, 9.821], [8.748, 3.639, 7.637], [8.982, 10.395, 5.13], [2.236, 4.1, 12.758], [6.725, 6.025, 9.944], [1.889, 9.407, 6.698], [8.011, 6.479, 7.621], [9.733, 2.212, 9.584], [7.762, 0.668, 8.875], [2.156, 4.028, 9.014], [4.516, 2.015, 8.401], [0.464, 7.932, 15.428], [9.978, 0.842, 7.346], [9.97, 1.032, 5.73], [5.452, 10.163, 7.446], [8.366, 7.775, 5.307], [2.356, 2.524, 9.684], [2.732, 6.909, 7.003], [1.482, 8.933, 11.116], [0.962, 0.732, 5.122], [3.871, 0.187, 10.063], [2.63, 6.701, 12.304], [2.592, 8.333, 12.114], [9.45, 2.54, 5.37], [2.49, 1.681, 6.86], [6.277, 7.706, 12.099], [7.912, 9.303, 5.648], [5.005, 9.72, 10.777], [6.174, 9.315, 9.708], [9.066, 6.73, 6.362], [6.78, 6.325, 11.572], [4.341, 6.862, 6.658], [4.889, 5.607, 5.753], [5.031, 1.647, 12.419], [9.337, 5.275, 5.68], [9.72, 3.712, 8.903], [5.696, 10.7, 11.943], [0.046, 7.358, 6.692], [2.461, 5.076, 10.202], [9.194, 4.804, 9.941], [7.828, 9.237, 7.282], [8.997, 9.996, 22.091], [3.499, 6.604, 19.926], [4.73, 6.558, 16.116], [-0.39, 1.246, 21.812], [6.329, 8.246, 23.182], [5.177, 2.996, 23.621], [3.738, 2.994, 22.102], [2.369, 9.988, 23.564], [8.939, 9.964, 20.039], [-0.075, 6.497, 23.627], [6.509, 2.548, 18.79], [5.178, 6.5, 23.621], [6.39, 7.378, 18.251], [8.833, 3.107, 19.947], [6.33, 4.747, 23.187], [2.368, 6.491, 23.575], [3.669, 9.985, 20.016], [-0.389, 4.745, 21.815], [8.994, 2.997, 22.094], [2.464, 8.331, 19.504], [2.332, 1.245, 21.616], [4.858, 4.744, 21.805], [2.369, 2.987, 23.58], [7.954, 4.866, 17.309], [8.996, 6.497, 22.09], [8.442, 3.585, 13.294], [-0.074, 2.994, 23.631], [3.872, 1.313, 17.947], [3.506, 2.9, 19.997], [1.117, 2.212, 18.585], [8.61, 6.426, 19.84], [4.607, 3.208, 18.445], [7.835, 8.374, 19.312], [8.733, 8.849, 17.501], [2.054, 2.272, 13.608], [4.859, 8.243, 21.796], [3.74, 6.492, 22.101], [2.335, 8.232, 21.616], [7.616, 3.0, 23.559], [2.443, 1.078, 19.471], [6.624, 10.092, 19.15], [3.454, 4.674, 17.677], [1.078, 8.242, 23.2], [1.076, 4.741, 23.207], [7.585, 4.746, 21.602], [1.77, 2.58, 15.44], [4.52, 6.436, 18.147], [7.585, 1.25, 21.602], [6.326, 1.247, 23.185], [-0.099, 3.93, 16.832], [0.269, 1.963, 16.813], [7.616, 9.997, 23.552], [8.826, 4.009, 15.538], [8.909, 9.98, 14.457], [7.916, 1.224, 19.464], [2.333, 4.734, 21.623], [-0.074, 9.994, 23.628], [3.742, 9.993, 22.093], [9.027, 1.99, 15.486], [1.078, 1.242, 23.203], [1.198, 7.204, 18.38], [-0.387, 8.247, 21.806], [7.631, 4.648, 19.326], [5.178, 9.996, 23.614], [7.617, 6.5, 23.554], [7.442, 7.586, 14.971], [7.587, 8.244, 21.599], [1.32, 9.944, 18.911], [5.669, 4.938, 19.037], [4.856, 1.246, 21.8], [0.528, 9.577, 14.186], [8.27, 10.485, 16.235], [6.77, 6.263, 16.294], [5.255, 8.641, 14.266], [0.326, 8.789, 17.355], [1.784, 5.599, 15.64], [8.679, 1.146, 12.566], [6.304, 10.329, 16.212], [0.48, 10.52, 16.108], [-0.302, 8.453, 12.802], [9.013, 1.123, 17.815], [3.792, 1.357, 13.382], [9.181, 7.233, 14.036], [5.03, 10.054, 17.89], [0.712, 0.955, 13.178], [9.86, 5.429, 14.688], [3.755, 8.406, 17.906], [6.169, 2.476, 13.176], [1.066, 4.724, 19.319], [0.391, 5.573, 11.717]]}, "run_times": ["melt and quench of 2 cells with the learned potential PET-MAD, 64 runs (162 atoms): 2,210 to 11,181 s each on 4 vCPUs (AMD EPYC, Intel Xeon).", "r²SCAN relaxation, 127 runs (162 atoms): 112 to 1,257 s each on 16 vCPUs (AMD EPYC, Intel Xeon).", "HSE06 single point, 4 runs (162 atoms): 539 to 985 s each on 16 vCPUs (AMD EPYC, Intel Xeon)."]}